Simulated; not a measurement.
{"formula": "CoO", "space_group": "Fm-3m", "property": "the electronic and static permittivities, Born charges and optical vibrations at Γ", "method": {"name": "the dielectric response, starting from the crystal as relaxed in r²SCANh", "program": "our DFT code", "run_in": "PBEsol+U", "as_run": ["Perturbation theory here doesn't take r²SCANh with spin, so the crystal was relaxed again in PBEsol+U, with a U of 3.32 eV on Co. Its cell is then the same size, and its gap on the k-mesh is 2.19 eV."], "in_general": "Perturbation theory gives the electronic permittivity and Born charges, without dispersion corrections. Where it can't take the ground state's functional, the crystal is relaxed in another. Harmonic vibrations give the ions' part. Against measurements, r²SCAN's electronic permittivity was typically 5% off (HSE06's 2%), at worst 31% high or 66% low, and the top frequency 3%. Across 120 crystals, r²SCAN's static permittivity was typically 4% off below 20, and 21% above. Our DFT code gives the electrons' response and force constants. A repeat uses VASP. Our own scripts take slopes where VASP gives only forces or Berry phases, impose symmetry and sum rules, find the modes, and apply Gonze and Lee's formulas.", "caveats": ["In our tests on other crystals, without a U, PBEsol's electronic permittivity was typically 10% above measurement, and more at narrow gaps."]}, "notes": ["Our DFT code calculated the response to a field and the vibrations at Γ by perturbation theory in PBEsol+U, for the relaxed crystal, in its magnetic order and averaged over that order's domains."], "values": {"electronic_permittivity": 6.57, "static_permittivity": 15.5, "refractive_index": 2.563, "birefringence": 0, "lowest_optical_vibration_at_Γ_in_cm⁻¹": 345, "highest_vibration_at_Γ_without_the_longitudinal_shift_in_cm⁻¹": 345, "highest_vibration_at_Γ_with_the_longitudinal_shift_in_cm⁻¹": 530}, "structure": {"cell": {"a": 4.234}, "sites": [["Co", "4a", 0, 0, 0], ["O", "4b", 0.5, 0.5, 0.5]], "relaxed_in": "r²SCANh", "starting_structure": "a measured one from the Crystallography Open Database"}, "notes_on_the_results": {"notes": ["Perturbation theory here doesn't take r²SCANh with spin, so the crystal was relaxed again in PBEsol+U, with a U of 3.32 eV on Co. Its cell is then the same size, and its gap on the k-mesh is 2.19 eV. In our tests on other crystals, without a U, PBEsol's electronic permittivity was typically 10% above measurement, and more at narrow gaps.", "Electronic permittivity ε∞, with the ions held: 6.57. Well below the gap and above the vibrations, the mean gives a refractive index of 2.563.", "Born charges in e, as means over directions: Co +2.27, O −2.27.", "Static permittivity, with the ions free and the cell held: 15.5. The ions' part comes from the vibration at 345 cm⁻¹, whose kinetic energy is 79% O and 21% Co.", "Optical vibrations at Γ, without the longitudinal shift, in cm⁻¹: 345* (×3). Those marked * are infrared-active. With the field that a long polar wave brings, the highest frequency in any direction is 530 cm⁻¹."]}, "run_times": {"this_calculation": ["Our DFT code, PBEsol+U single point, 6 runs (4 atoms, spin-polarised): from 4 s (196 k-points, light settings) to 13 s (1,323 k-points) on 4 vCPUs (Intel Xeon), summing to 47 s.", "Our DFT code, PBEsol+U search for the lowest filling of the orbitals, 2 runs (4 atoms, 64 k-points, spin-polarised, light settings): 2 to 14 s each on 4 vCPUs.", "Our DFT code, PBEsol+U relaxation (4 atoms, 256 k-points, spin-polarised, 4 steps): 20 s on 4 vCPUs (Intel Xeon).", "Our DFT code, PBEsol+U single point with band energies, 3 runs (4 atoms, 1,323 k-points, spin-polarised): from 11 s (bands at 7 k-points) to 14 s (bands at 17 k-points) on 4 vCPUs (Intel Xeon), summing to 39 s.", "Our DFT code, PBEsol+U DFPT Γ-point phonons, permittivity and Born charges with their ground state (4 atoms, 392 k-points, 392-point k-mesh for the field's response in a reduced basis, spin-polarised): 6.0 min on 4 vCPUs (Intel Xeon).", "Together these used 32 vCPU-minutes."]}}